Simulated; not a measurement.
{"formula": "C4H8Br2CdN8", "space_group": "P2_1/c", "property": "band gap under pressure", "method": {"name": "r²SCAN+rVV10, from cells of slightly less and more volume with the shape and atoms relaxed, at 0 K", "program": "dft", "known_error": "In our tests of r²SCAN on nine mostly stiff crystals without moments, the gap's dE/d ln V was on average 1.0 eV from the measured one and its dE/dP 7 meV per GPa, though a soft crystal's error per GPa can be many times that."}, "notes": ["Its molecules, chains or layers are only weakly bound to one another, so the modulus, and any slope per GPa, is rough.", "The remaining notes are on the crystal's structure and ground state.", "The gap in r²SCAN+rVV10 is typically 20 to 30% too narrow, by our tests."], "caution": "Some of these results are doubtful; see the notes after them.", "structure": {"cell": {"a": 3.895, "b": 8.33, "c": 17.27, "beta": 101.29}, "sites": [["Cd", "2a", 0, 0, 0], ["C", "4e", -0.0059, 0.0131, 0.8103], ["C", "4e", 0.2049, 0.011, 0.6943], ["N", "4e", 0.0525, 0.5602, 0.2489], ["N", "4e", 0.0866, 0.5646, 0.6324], ["N", "4e", 0.2523, 0.5784, 0.1337], ["N", "4e", 0.3114, 0.1631, 0.7001], ["H", "4e", 0.1905, 0.697, 0.1318], ["H", "4e", 0.2178, 0.2379, 0.7376], ["H", "4e", 0.3591, 0.5318, 0.0899], ["H", "4e", 0.3971, 0.2142, 0.6539], ["Br", "4e", 0.4768, 0.7339, 0.4746]], "relaxed_in": "r²SCAN+rVV10", "starting_structure": "a calculated one from the Materials Project"}, "values": {"gap_slope_with_pressure_meV_per_GPa": 7.8, "gap_slope_with_log_volume_eV": -0.13, "least_direct_gap_slope_with_log_volume_eV": -0.13, "hydrostatic_bulk_modulus_GPa": 17.1}, "ground_state": {"method": "r²SCAN+rVV10", "program": "dft", "energy_above_hull_meV_per_atom": 95, "band_gap_eV": 4.03, "magnetic_order": "none"}, "notes_on_the_results": {"notes": ["With 2% less and more volume (steps of 0.02 in ln V), and the shape and atoms relaxed, the pressure changes by +0.37 and −0.32 GPa, which is a bulk modulus of 17.1 GPa. Each 1% of volume changes a by 0.43%, b by 0.29% and c by 0.17%, and the angles too.", "The r²SCAN+rVV10 gap changes by +2 meV when squeezed and by −4 meV when stretched, so dE/d ln V is −0.13 eV and dE/dP is 7.8 meV per GPa.", "The gap stays direct, so the least direct gap has nearly the same slope.", "A slope of under 1 eV in the volume is within the method's error, so even its sign is unsure."]}, "run_times": {"this_property": ["r²SCAN+rVV10 relaxation in a fixed cell, 9 runs (46 atoms, 80 k-points): from 19 s (1 step) to 58 s (8 steps) on 16 vCPUs (AMD EPYC), summing to 5.7 min.", "r²SCAN+rVV10 single point with band energies, 3 runs (46 atoms, 16 k-points, bands at 44 k-points): 14 to 15 s each on 16 vCPUs (AMD EPYC), summing to 44 s.", "Together these used 1.7 vCPU-hours."]}}